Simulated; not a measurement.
{"formula": "Pb2CuPaS5", "space_group": "Cmc2_1", "property": "effective masses", "method": {"name": "r²SCAN without spin–orbit coupling or phonons, as the bare bands' conductivity masses, averaged over each edge's carriers at 300 K", "program": "The DFT code and BoltzTraP2 26.3.1"}, "notes": ["A carrier's mass is the harmonic mean over directions.", "The distance to the next band is the least at one k-point, among the states within 0.1 eV of the edge.", "Values are capped at 50 mₑ. A heavier mass is only rough, and the interpolation's noise can make it far too light.", "In reality an actinide's 5f bands are much changed by spin–orbit coupling and by correlation, which are left out, so the figures for any edge that is made of them are only a rough guide.", "Coordinates of k are in the reciprocal axes of the conventional cell.", "The remaining notes are on the crystal's structure and ground state.", "Few compounds of Pa have been made, so a missing competing phase is likelier than usual.", "r²SCAN puts Cu's and Ag's filled d levels too high, so such a compound's gap is typically 0.6 to 1.1 eV too narrow, and can close.", "With spin–orbit coupling a gap in r²SCAN is usually too narrow, so it needn't be nearer the real one than the gap without."], "caution": "Some of these results are doubtful; see the notes after them.", "values": {"electron_mass_mₑ": 8.3, "electron_masses_by_direction_mₑ": {"along a": 3.7, "along c": 14, "along b": 44}, "electron_density_of_states_mass_mₑ": 11, "effective_density_of_conduction_states_at_300_K_per_cm3": 9.1e+20, "conduction_bottom_at": "near k = (0.44, 1, 0)", "distance_to_the_next_conduction_band_eV": 0.0, "hole_mass_mₑ": 1.4, "hole_masses_by_direction_mₑ": {"along c": 0.86, "along a": 0.97, "along b": "over 50"}, "hole_density_of_states_mass_mₑ": 2.2, "effective_density_of_valence_states_at_300_K_per_cm3": 8.1e+19, "valence_top_at": "zone-boundary point k = (0, 1, 0)", "distance_to_the_next_valence_band_eV": 0.16}, "structure": {"cell": {"a": 3.996, "b": 17.135, "c": 12.686}, "sites": [["Pb", "4a", 0, 0.079, 0], ["Pb", "4a", 0, 0.1207, 0.3315], ["Cu", "4a", 0, 0.4323, 0.2365], ["Pa", "4a", 0, 0.2003, 0.6431], ["S", "4a", 0, 0.0481, 0.6429], ["S", "4a", 0, 0.2892, 0.0046], ["S", "4a", 0, 0.3022, 0.283], ["S", "4a", 0, 0.3548, 0.664], ["S", "4a", 0, 0.4962, 0.8887]], "relaxed_in": "r²SCAN", "starting_structure": "a calculated one from the Alexandria database"}, "ground_state": {"method": "r²SCAN", "program": "dft", "energy_above_hull_meV_per_atom": 0, "magnetic_order": "none"}, "notes_on_the_results": {"notes": ["Holes, whose edge lies at the zone-boundary point k = (0, 1, 0): 0.86 mₑ along c, 0.97 along a and 130 along b, with a harmonic mean of 1.37. Their density-of-states mass, with all bands and valleys, is 2.19 mₑ. At the edge's own wavevector, the next band lies 0.22 eV lower. Among the states within 0.1 eV of the edge, that vertical distance falls to about 0.16 eV.", "HSE06 puts the valence top at Γ, so the holes' masses may differ from these."], "on_the_method": {"known_error": "We have no test on bands as narrow as its electrons', whose masses depend strongly on the functional, and whose real carriers often hop as small polarons."}}, "run_times": {"this_property": ["r²SCAN single point with band energies, 6 runs (18 atoms, 81 k-points): from 16 s (bands at 34 k-points) to 83 s (bands at 320 k-points) on 16 vCPUs, summing to 4.1 min.", "r²SCAN single point with band energies (18 atoms, 81 k-points, bands at 1 k-point): 23 s on 4 vCPUs (AMD EPYC).", "BoltzTraP2, band interpolation and Boltzmann transport (18 atoms, 13 bands, 516 irreducible k-points): 18 s on 4 vCPUs (Intel Xeon).", "Together these used 68 vCPU-minutes."]}}